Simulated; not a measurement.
{"formula": "RhPd2Pt9", "space_group": "P4/mmm", "property": "magnetocrystalline anisotropy and orbital moments", "method": {"name": "r²SCAN with spin–orbit coupling, in the projected form, by second variation, summed by tetrahedra, without the spins' canting", "program": "dft", "known_error": "On 20 ferromagnetic metals in our tests, given their measured structures and orders, it had the measured easy direction for 16 and the anisotropy constant within a factor of two for 10, but another order can reverse its sign. r²SCAN has no unique form for spins that can tilt. On 60 random magnets with small cells, in the DFT code but with smearing, older PAW data and coarser k-meshes, the spin–orbit part in its multicollinear form, which we trust less, differed from the projected form's by a median of 21%, and had the other sign for 6."}, "notes": ["With so heavy an element, second variation can be a third off a self-consistent result.", "The anisotropy is for 0 K, and includes the dipolar energy. We haven't tested the orbital moments against measurements.", "An element's sites are numbered as they come in the structure.", "The remaining notes are on the crystal's structure and ground state.", "The magnetic orders were compared without spin–orbit coupling, which is strong on Rh, and can change which is lowest.", "r²SCAN can give a metal moments that are too large, or that the real one lacks, and can choose the wrong order."], "caution": "The crystal's structure or ground state is in some doubt; see the notes after the results.", "values": {"anisotropy_constant_MJ_per_m3": -2.17, "anisotropy_energy_meV_per_magnetic_atom": -2.5, "easy_plane_at_right_angles_to": "c", "direction_is_clear_of_the_k_point_error": true, "orbital_moments_μB": {"spins along c": {"Rh": 0.005, "Pd": -0.012, "Pt1": 0.101, "Pt3": 0.079, "Pt4": 0.085}, "spins along a": {"Rh": 0.026, "Pd": -0.02, "Pt1": 0.089, "Pt3": 0.07, "Pt4": 0.09}}}, "structure": {"cell": {"a": 3.922, "c": 11.808}, "sites": [["Rh", "1a", 0, 0, 0], ["Pd", "2g", 0, 0, 0.3323], ["Pt", "1c", 0.5, 0.5, 0], ["Pt", "2e", 0, 0.5, 0.5], ["Pt", "2h", 0.5, 0.5, 0.3326], ["Pt", "4i", 0, 0.5, 0.1646]], "relaxed_in": "r²SCAN", "starting_structure": "a calculated one from the Alexandria database"}, "ground_state": {"method": "r²SCAN", "program": "dft", "energy_above_hull_meV_per_atom": 4, "magnetic_order": "antiferromagnetic", "kind_of_order_is_decided_in_this_method": false}, "notes_on_the_results": {"notes": ["In the calculated order, spins are parallel out to 11.77 Å, and opposed in all of the Rh–Rh pairs at 11.81 Å and in none at 12.40 Å. The real crystal's pattern can be another.", "Spin–orbit coupling is added to the collinear state by second variation. In r²SCAN the spin moments within atomic spheres are Rh ±1.17, Pd ±0.18, Pt1 ±0.43, Pt3 ±0.27, Pt4 ±0.39 μB. The magnetic atoms are taken to be those of Rh.", "The spins lie in the plane at right angles to c. Along c they cost 2.46 meV per magnetic atom more, so K = −2.17 MJ/m³, to within about 0.21 from the k-points and how they are summed.", "In meV per magnetic atom, the energy along a less that along c is made of −2.03 from spin–orbit coupling in second variation with smearing, −0.39 from removing the smearing and −0.04 from the dipolar fields between the atoms (without a sample's shape). Half the change in each element's spin–orbit energy is Rh +0.37, Pd +0.53, Pt −1.44. That splits what two elements cause together equally between them, and would add up to the first part if second order were exact. Here the shares add up to −0.53, which is far from it, so they are at best a rough guide to which element causes the anisotropy.", "Orbital moments are means over a site's atoms, projected on orthogonalised (Löwdin) atomic orbitals, in second variation, and positive where parallel to the atom's spin.", "The dipolar part is summed over the spin density of the run without spin–orbit coupling. It leaves out each atom's field on itself, taking an atom to be all the points that lie nearest to it.", "In its projected form, r²SCAN sees the spin density only along the direction that is being tested, so a tilt of the spins away from that direction has no exchange field. Symmetry lets the spins cant when they lie along some of these directions. The projected form leaves out the energy of that canting, which can exceed the whole anisotropy, and reverse its sign.", "By the DFT code's own check, second variation's spin–orbit part may be off even in sign, through terms of higher order in the coupling or too coarse a k-mesh.", "The finest k-mesh has 2,646 points. The directions' energies are summed on it by tetrahedra, which have no smearing but converge more slowly with the k-mesh. The density, the spin and orbital moments and the elements' shares have a Gaussian smearing of 0.1 eV. The PAW data and the cutoff, of 627 eV, are the defaults of the DFT code.", "The remaining notes are on the crystal's structure and ground state.", "The magnetic order is undecided, since the lowest states are too close to rank with confidence.", "Spin–orbit coupling takes the ground state's largest spin moment from 1.15 to 0.76 μB."]}, "run_times": {"this_property": ["r²SCAN single point (24 atoms, 98 k-points, spin-polarised): 1.8 min on 8 vCPUs (Intel Xeon).", "NumPy and SciPy, dipolar sum over the spin density: 30 s on 8 vCPUs (Intel Xeon).", "r²SCAN single point with force-theorem magnetic anisotropy, continued from the converged state, 3 runs (24 atoms, 98 k-points, spin-polarised): from 3.7 min to 21 min (2,646-point k-mesh for the non-self-consistent bands) on 8 vCPUs (Intel Xeon), summing to 38 min.", "Together these used 5.4 vCPU-hours."]}}